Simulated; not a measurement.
{"material": "amorphous Ge₂₀P₁₂In₈Se₆₀", "family": "infrared chalcogenide glasses", "design": {"base": "Se", "second": "Ge", "second_percent": 20, "third": "P", "third_percent": 12, "fourth": "In", "fourth_percent": 8}, "nominal_atomic_percent": {"Ge": 20.0, "In": 8.0, "P": 12.0, "Se": 60.0}, "method": "One cell of this glass, which learned potentials quenched from the melt and DFT then relaxed. One cell's values scatter about the glass's. The melts were cooled under a load, which was chosen to bring six trial glasses near their measured densities. So fast a quench leaves more disorder than a real glass has, and the composition may really crystallise or unmix. VASP then calculated the cells in r²SCAN+rVV10 at one k-point, without spin. A cell counts as relaxed if no force is over 0.15 eV/Å. A learned potential proposes how the ions follow a strain or a field, and directions in which it slides are pinned. That can leave one cell's modulus a fifth too high. The moduli are Voigt's averages, an upper bound. Neighbours are counted within 0.4 Å of the sum of their covalent radii but not across four-membered rings, and their means are over the atoms. The mean bond length averages each kind of bond's median. The formation energy is from the elements' crystals and molecules, whose runs had their own cutoff and k-meshes, with no correction. The electrons' responses are plain r²SCAN's. The spectrum is of independent electrons on a finer mesh, with the empty bands raised by HSE06's shift. Tauc's line is fitted where α is 100,000 to 400,000 per cm. The index is at 1550 nm, from that spectrum alone. The index leaves out the defects' absorption, below the Tauc gap or under 0.25 eV in r²SCAN. A nearly gapless cell's index can be a fifth from the others'.", "check_against_measurements": {"summary": "Against measurements on chalcogenide films and glasses, this method's mean error, and its root-mean-square error in a change, were: density 3% low and 4% (32 cases, and 1 with no value); Young's modulus 14% low and 20% (32 cases); index 7% high and 11% (18 cases); dielectric constant κ 4% high and 24% (8 cases, and 2 with no value); Tauc gap 22% low and 29% (27 cases). Over amorphous materials of all sorts, they were 1% high and 2% for 50 bond lengths, and 1% high and 13% for 53 coordination numbers. Between like materials the Tauc gap did no better than predicting no change. There were too few cases to judge dielectric constant κ. No formation energy or thermal conductivity was compared.", "properties": {"density": {"bar": "met", "least_change_taken_as_resolved": "10%"}, "Young's modulus": {"bar": "missed, with an error in a change of 20%, against a bar of 13% and 44% for predicting no change", "least_change_taken_as_resolved": "22%"}, "refractive index": {"bar": "missed, with an error in a change of 11%, against a bar of 3.5% and 22% for predicting no change", "least_change_taken_as_resolved": "13%"}, "mean bond length": {"bar": "missed, with an error in a change of 2.7% among films, against a bar of 2% and 22% for predicting no change", "least_change_taken_as_resolved": "4%"}, "mean coordination number": {"bar": "missed, with an error in a change of 13% (15% among films), against a bar of 10% and 69% for predicting no change", "least_change_taken_as_resolved": "17%"}}, "failed": {"Tauc gap, between like materials": "an error in a change of 29%, against a bar of 9% and 24% for predicting no change"}}, "atoms_in_the_cell": {"Ge": 20, "In": 8, "P": 12, "Se": 60}, "density_g_per_cm3": 4.37, "youngs_modulus_gpa": 22.597, "mean_coordination": 2.84, "mean_bond_length_angstrom": 2.442, "formation_energy_ev_per_atom": -0.222, "static_dielectric_constant": 10.294, "refractive_index": 2.619, "tauc_gap_ev": 1.688, "bulk_modulus_gpa": 15.454, "shear_modulus_gpa": 8.993, "electronic_dielectric_constant": 6.84, "hse06_gap_between_levels_at_gamma_ev": 1.132, "failures": [], "structure_from_the_learned_potential": {"cubic_cell_side_angstrom": 14.006, "positions_angstrom": {"Ge": [[5.457, 12.813, 10.683], [6.172, 13.328, 3.527], [6.411, 5.303, 7.587], [10.33, 11.767, 12.929], [4.464, 5.14, 12.25], [9.681, 5.044, 9.88], [7.076, 9.785, 10.474], [1.398, 8.356, 7.839], [1.131, 4.398, 0.523], [13.25, 4.138, 8.811], [7.523, 2.684, 12.009], [0.918, 9.385, 4.623], [12.521, 2.029, 5.927], [2.942, 9.841, 1.911], [9.327, 9.91, 7.953], [8.712, 11.197, 3.583], [2.796, 5.78, 8.355], [9.842, 1.305, 0.528], [2.89, 11.649, 12.851], [1.136, 13.543, 10.473]], "In": [[11.807, 3.609, 1.951], [0.9, 3.493, 3.76], [9.412, 5.64, 13.799], [12.058, 8.449, 6.948], [12.052, 11.408, 10.068], [1.39, 2.565, 11.354], [11.232, 13.819, 3.33], [11.747, 0.814, 9.424]], "P": [[4.351, 9.599, 12.807], [7.113, 9.89, 4.747], [5.914, 3.245, 3.363], [8.917, 8.172, 2.217], [5.891, 2.566, 5.495], [6.871, 8.296, 3.201], [2.132, 11.925, 2.626], [9.979, 6.433, 3.114], [6.92, 6.414, 4.486], [6.099, 10.137, 8.355], [3.908, 2.362, 2.874], [2.838, 7.932, 12.909]], "Se": [[5.025, 5.329, 3.703], [5.901, 8.162, 11.763], [7.75, 12.57, 1.914], [7.599, 6.161, 9.455], [13.819, 5.531, 13.095], [4.417, 4.11, 8.188], [7.119, 0.62, 5.322], [5.288, 11.24, 4.413], [7.101, 11.644, 11.892], [13.65, 13.109, 8.691], [9.343, 9.181, 10.208], [1.433, 10.42, 6.686], [4.575, 0.319, 2.121], [2.796, 2.131, 4.843], [12.673, 2.896, 10.708], [5.518, 2.216, 10.877], [10.601, 1.481, 7.147], [10.172, 13.213, 10.737], [4.182, 13.61, 12.493], [7.706, 3.735, 6.335], [6.815, 4.538, 13.265], [0.087, 10.951, 3.075], [1.398, 8.962, 0.285], [7.693, 11.609, 7.643], [10.378, 9.798, 2.701], [11.373, 11.009, 7.569], [10.827, 3.133, 13.481], [0.095, 2.371, 1.449], [2.991, 3.261, 13.348], [10.691, 6.238, 11.584], [5.902, 7.292, 6.361], [2.6, 1.112, 9.54], [11.654, 6.252, 1.514], [4.134, 6.595, 0.204], [11.275, 5.239, 8.002], [11.439, 13.518, 0.658], [13.463, 8.216, 9.125], [1.769, 5.54, 2.47], [4.381, 11.361, 9.1], [0.177, 0.402, 12.399], [8.468, 8.175, 0.097], [12.444, 4.07, 4.642], [9.126, 2.75, 10.193], [13.168, 7.831, 4.705], [3.34, 7.956, 9.158], [6.372, 0.605, 9.416], [12.391, 10.576, 12.424], [9.853, 12.534, 5.075], [9.501, 8.084, 6.494], [5.095, 10.077, 0.875], [0.346, 2.67, 7.313], [8.463, 5.034, 2.254], [7.794, 0.806, 13.488], [1.591, 12.797, 0.606], [1.152, 5.113, 10.009], [1.543, 6.383, 6.45], [13.423, 0.293, 4.617], [2.984, 8.473, 3.838], [1.635, 11.27, 10.879], [9.803, 1.978, 2.842]]}}, "structure_relaxed_by_dft": {"cubic_cell_side_angstrom": 14.166, "positions_angstrom": {"Ge": [[5.57, 12.944, 10.761], [6.222, 13.508, 3.64], [6.505, 5.37, 7.692], [10.476, 11.978, 13.029], [4.379, 4.971, 12.539], [9.832, 5.1, 9.976], [7.217, 9.93, 10.575], [1.348, 8.502, 7.825], [1.43, 4.116, 0.788], [13.386, 4.174, 8.839], [7.643, 2.736, 12.092], [0.895, 9.468, 4.559], [12.602, 2.004, 5.991], [2.991, 9.861, 1.859], [9.474, 10.149, 7.991], [8.739, 11.323, 3.554], [2.797, 5.937, 8.334], [9.984, 1.341, 0.548], [3.057, 11.767, 12.845], [1.077, 13.951, 10.767]], "In": [[12.004, 3.618, 2.026], [0.876, 3.554, 4.028], [9.553, 5.635, 13.93], [12.179, 8.677, 6.932], [12.204, 11.619, 10.178], [1.165, 2.819, 11.92], [11.3, 13.98, 3.387], [11.811, 0.894, 9.499]], "P": [[4.441, 9.613, 12.905], [7.188, 10.005, 4.758], [5.976, 3.254, 3.487], [8.941, 8.206, 2.203], [5.991, 2.581, 5.617], [6.923, 8.357, 3.244], [2.158, 11.956, 2.528], [10.006, 6.433, 3.075], [7.035, 6.478, 4.578], [6.216, 10.272, 8.473], [3.935, 2.424, 3.115], [2.988, 7.931, 13.041]], "Se": [[5.148, 5.381, 3.812], [5.955, 8.275, 11.775], [7.751, 12.765, 1.95], [7.823, 6.317, 9.444], [0.245, 5.031, 13.193], [4.484, 4.301, 8.426], [7.282, 0.649, 5.355], [5.354, 11.374, 4.449], [7.135, 11.743, 12.067], [13.83, 13.392, 8.915], [9.499, 9.382, 10.264], [1.339, 10.557, 6.622], [4.532, 0.378, 2.336], [2.85, 2.266, 5.099], [12.73, 2.992, 10.746], [5.612, 2.177, 11.018], [10.665, 1.462, 7.189], [10.268, 13.391, 10.808], [4.325, 13.739, 12.608], [7.777, 3.747, 6.475], [6.938, 4.643, 13.253], [0.1, 10.986, 2.919], [1.499, 9.0, 0.168], [7.755, 11.78, 7.709], [10.369, 9.88, 2.641], [11.537, 11.255, 7.642], [11.04, 3.157, 13.679], [0.165, 2.261, 1.746], [3.264, 2.991, 13.816], [10.819, 6.28, 11.71], [5.999, 7.354, 6.428], [2.457, 1.496, 9.986], [11.721, 6.303, 1.554], [4.204, 6.608, 0.238], [11.37, 5.283, 8.071], [11.54, 13.678, 0.722], [13.567, 8.392, 9.125], [1.769, 5.542, 2.595], [4.469, 11.453, 9.226], [0.021, 0.514, 12.704], [8.49, 8.159, 0.084], [12.516, 4.094, 4.731], [9.205, 2.807, 10.27], [13.278, 7.95, 4.685], [3.301, 8.131, 9.144], [6.406, 0.597, 9.492], [12.534, 10.759, 12.547], [9.93, 12.598, 5.076], [9.614, 8.332, 6.513], [5.139, 10.171, 0.837], [0.273, 2.627, 7.367], [8.546, 5.007, 2.188], [7.955, 0.869, 13.598], [1.698, 12.778, 0.474], [1.127, 5.22, 9.913], [1.563, 6.535, 6.401], [13.5, 0.238, 4.709], [2.997, 8.549, 3.83], [1.688, 11.625, 10.933], [9.931, 2.013, 2.876]]}}, "run_times": ["melt and quench on a learned NEP in LAMMPS, and an anneal on PET-MAD-S 1.6, 6 runs (100 atoms): 1,306 to 1,534 s each on 4 vCPUs (AMD EPYC).", "r²SCAN+rVV10 relaxation in VASP, 6 runs (100 atoms): 465 to 1,282 s each on 16 vCPUs (AMD EPYC, Intel Xeon).", "r²SCAN response to a field in VASP, 4 runs (100 atoms): 1,567 to 2,418 s each on 16 vCPUs (AMD EPYC).", "r²SCAN+rVV10 force constants in VASP, 4 runs (100 atoms): 600 to 730 s each on 16 vCPUs (AMD EPYC).", "r²SCAN+rVV10 elastic constants in VASP, 5 runs (100 atoms): 792 to 1,096 s each on 16 vCPUs (AMD EPYC).", "HSE06 levels in VASP, 4 runs (100 atoms): 177 to 278 s each on 16 vCPUs (AMD EPYC, Intel Xeon).", "r²SCAN optical spectrum in VASP, 4 runs (100 atoms): 425 to 1,010 s each on 16 vCPUs (AMD EPYC, Intel Xeon).", "r²SCAN+rVV10 elastic constants in VASP, with no result: 1,158 s on 16 vCPUs (AMD EPYC)."]}